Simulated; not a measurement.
{"formula": "Y3Sc3In2", "space_group": "Pmmm", "property": "plasma frequency and Fermi velocity", "method": {"name": "r²SCAN", "program": "The DFT code and BoltzTraP2 26.3.1", "known_error": "In our tests on 28 metals, its plasma frequencies missed the measured ones by 13% in the median and were mostly too high, most of all in the magnets Fe and FeSn, at 1.7 and 2.6 times the measured."}, "notes": ["BoltzTraP2 interpolated the bands from 448 irreducible k-points. The sums over the Fermi surface are at 300 K, without spin–orbit coupling. The plasma frequency is Drude's, unscreened. All electrons are taken to have one mean free path λ, which isn't calculated. Correlations that make electrons heavier are left out.", "These are the figures of the magnetic order that is given, and can change much with that order.", "The remaining notes are on the crystal's structure and ground state.", "r²SCAN can give a metal moments that are too large, or that the real one lacks, and can choose the wrong order."], "values": {"plasma_frequency_eV": 2.41, "rms_fermi_velocity_1e5_m_per_s": 2.69, "resistivity_times_mean_free_path_1e-16_ohm_m2": 26.1, "lowest_plasma_frequency_eV": 2.26, "highest_plasma_frequency_eV": 2.5, "resistivity_times_mean_free_path_along_best_axis_1e-16_ohm_m2": 24.5, "resistivity_times_mean_free_path_along_worst_axis_1e-16_ohm_m2": 29.5, "spin_polarisation_of_current_percent": 16}, "structure": {"cell": {"a": 4.739, "b": 4.725, "c": 9.321}, "sites": [["Y", "1a", 0, 0, 0], ["Y", "1c", 0, 0, 0.5], ["Y", "1f", 0.5, 0.5, 0], ["Sc", "1h", 0.5, 0.5, 0.5], ["Sc", "2s", 0.5, 0, 0.2581], ["In", "2r", 0, 0.5, 0.2543]], "relaxed_in": "r²SCAN", "starting_structure": "a calculated one from the Alexandria database"}, "ground_state": {"method": "r²SCAN", "program": "dft", "energy_above_hull_meV_per_atom": 45, "magnetic_order": "ferromagnetic"}, "notes_on_the_results": {"notes": ["The plasma frequency is 2.50 eV along c, 2.47 along b and 2.26 along a, with a root mean square of 2.41.", "The resistivity times λ is 24.5 × 10⁻¹⁶ Ω m² along c, 24.8 along b and 29.5 along a, with a harmonic mean of 26.1.", "The mean plasma frequency is 1.84 eV for the majority spin and 1.57 eV for the minority spin, which add in squares. In these sums the two spins have 0.68 and 0.12 states per eV and atom, with root-mean-square velocities of 2.22 and 4.52 × 10⁵ m/s. With one relaxation time, the current's spin polarisation is 16%, in favour of the majority spin."]}, "run_times": {"this_property": ["r²SCAN single point with band energies, 5 runs (8 atoms, 448 k-points, spin-polarised): from 12 s (bands at 183 k-points) to 47 s (bands at 320 k-points) on 16 vCPUs, summing to 2.4 min.", "BoltzTraP2, band interpolation and Boltzmann transport, 3 runs (8 atoms): from 5 s (14 bands, 80 irreducible k-points) to 7 s (14 bands, 448 irreducible k-points) on 4 vCPUs (AMD EPYC), summing to 17 s.", "Together these used 39 vCPU-minutes."]}}